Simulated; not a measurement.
{"formula": "LaIrAs", "space_group": "I4_1md", "property": "phonon-limited electrical resistivity", "method": {"name": "Harmonic phonons and their coupling to the electrons by linear response in PBEsol, with spin–orbit coupling, and then the Boltzmann equation, whose result our own script scales to the converged plasma energy", "program": "dft", "known_error": "In our tests on 16 heavy metals it gave 0.6 to 1.3 times the measured resistivities, and typically 0.85 times."}, "notes": ["The mesh of phonons stands for a supercell 12 Å wide. The electrons' smearing of 0.4 eV, with which the phonons were calculated, can hide a weak charge-density wave. For the sums over the Fermi surface, the phonons and their coupling were interpolated onto a much denser mesh.", "The resistivity that is given without an axis is the inverse of the conductivity's mean over directions, the mean free path is a mean too, and the plasma energy a root mean square.", "In our tests on 19 superconductors, which were without spin–orbit coupling, λ in PBEsol missed the value inferred from experiment by a factor of 1.4 on average.", "It's in PBEsol since we don't run r²SCAN's linear response with spin–orbit coupling."], "caution": "Some of these results are doubtful; see the notes after them.", "structure": {"cell": {"a": 4.225, "c": 14.901}, "sites": [["La", "4a", 0, 0, 0], ["Ir", "4a", 0, 0, 0.4135], ["As", "4a", 0, 0, 0.5792]], "relaxed_in": "r²SCAN", "starting_structure": "a calculated one from the Materials Project"}, "values": {"resistivity_300K_microohm_cm": 130, "resistivity_by_axis_300K_microohm_cm": {"a": 130, "c": 130}, "resistivity_rise_300K_percent_per_K": 0.34, "resistivity_77K_microohm_cm": 28, "resistivity_of_8nm_wire_along_best_of_three_axes_300K_microohm_cm": 150, "current_weighted_mean_free_path_300K_nm": 1.8, "drude_lifetime_300K_fs": 4.5, "electronic_thermal_conductivity_by_wiedemann_franz_300K_W_per_m_K": 5.6, "plasma_energy_eV": 2.9, "plasma_energy_by_axis_eV": {"a": 3.0, "c": 2.7}, "root_mean_square_fermi_speed_1e6_m_per_s": 0.34, "states_of_both_spins_at_fermi_level_per_eV_per_atom": 0.57, "electron_phonon_coupling_lambda": 0.84, "transport_electron_phonon_coupling": 0.93, "phonon_energy_below_which_half_of_the_transport_coupling_lies_meV": 8.8, "phonon_energy_below_which_half_of_the_resistivity_at_77K_lies_meV": 8.4}, "measured": ["Measured: electron–phonon coupling constant 0.58 (by McMillan's formula, review quoting the group's 2014 measurements)."], "ground_state": {"method": "r²SCAN", "program": "dft", "energy_above_hull_meV_per_atom": 56, "magnetic_order": "none"}, "notes_on_the_results": {"notes": ["The values aren't for the structure given, but for the one to which it relaxes again in PBEsol without spin–orbit coupling, where its volume is 2.8% smaller.", "In μΩ cm, the resistivity is 1207 times the transport coupling, λ_tr, over the square of the plasma energy in eV, times 0.98 for how fully 300 K excites the phonons, and times 0.97 for the rest: the current favours the states that scatter least, and the bands change within kT of the Fermi level. The rise with temperature and the value at 77 K are by Ziman's formula, which at 77 K lay 10 to 80% above the full Boltzmann equation in our tests.", "The mean free path is so short that a real crystal's resistivity would begin to saturate, below the value given. The wire is a square one along c, the best of three directions at right angles, whose walls scatter every electron diffusely. Wires in other directions may differ: in our two tests on cubic metals, they gave up to 7% more in NiAl, and about twice as much in ReO₃.", "The mean free path isn't scaled to the converged plasma energy, and its convergence with the mesh for the Fermi surface wasn't checked. With an eighth of the points on the mesh for the Fermi surface, the resistivity comes out within 1%, and the wire's differs by 1%. The full mesh's density of states is within 3% of the converged one. The phonons' own mesh wasn't refined. The phonons were calculated directly at none of the wavevectors that would double the primitive cell, so an instability there could be missed."]}, "run_times": {"this_property": ["PBEsol single point, 2 runs (6 atoms): 4 s (64 k-points) and 9 s (800 k-points) on 4 vCPUs.", "PBEsol relaxation (6 atoms, 400 k-points, 6 steps): 13 s on 4 vCPUs (AMD EPYC).", "PBEsol+SOC DFPT electron–phonon coupling with its ground state, Boltzmann resistivity and Eliashberg equations (6 atoms, 243 k-points, 9-point q-mesh, 4,608-point fine k- and q-mesh): 29 min on 60 vCPUs (AMD EPYC).", "Together these used 29 vCPU-hours."]}}